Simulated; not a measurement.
{"material": "WSi₂N₄ on In₂Se₃-tet", "family": "stacked monolayers of unlike semiconductors", "design": {"first": "In2Se3-tet", "second": "WSi2N4"}, "what": "The band offsets of one monolayer on another. The barrier for an electron is the second sheet's conduction edge less the first's, and for a hole the first's valence edge less the second's. Where a sheet's two faces are of different elements, the one named last faces the other sheet. A polar sheet's free structure may be given either way up. No sheet's stability was tested. Structures are Cartesian, in Å.", "method": "Each free sheet is relaxed in r²SCAN+rVV10 within its structure type, after a rough relaxation in PBEsol. Its band edges against the vacuum are HSE06's, with r²SCAN's shift by spin–orbit coupling. A slightly strained common cell, relaxed in r²SCAN+rVV10, adds the dipole that joining makes. It stands for a twisted or incommensurate stack, on which the spacing and binding depend. The sheets' mixing of states and screening of each other are left out, as are excitons, and an alloy is one ordered cell. All is in VASP, without spin polarisation.", "check_against_measurements": {"summary": "No barrier for electrons was scored against a measurement in this family. Five between dichalcogenides of Mo, W or Pt were missed by 0.07 eV on average (Baranowski 2017, Li 2021, Catanzaro 2023, Zhao 2024, Zhang 2025). The one that was found for another sheet, from MoS₂ into BN, is converted from two measurements for holes that disagree (Xing 2020, Huberich 2026), and the calculation is 1.3 eV under their mean. The barrier for holes failed its check, mostly through doubtful measurements that it missed by up to 2.8 eV, as from WSe₂ into SnS₂ (Zribi 2019). It was 0.4 to 0.5 eV too small into BN from three dichalcogenides (Ulstrup 2019, Sushko 2020, Magorrian 2022), and 0.4 too large from MoSe₂ into PbI₂ (Xiao 2020). From WS₂ into GaS it is 0.97 eV, against 0.58 for stoichiometric GaS and 0.92 for a sulphur-poor film (Lu 2021). The least change below is a guess from those misses. No binding energy was checked.", "properties": {"barrier for electrons": {"bar": "unchecked", "least_change_taken_as_resolved": "0.6 eV"}}, "failed": {"barrier for holes": "an error in a change of 1.12 eV, against a bar of 0.35 and 1.07 for predicting no change, mostly through three doubtful measurements among nine"}}, "caution": "Some of these results are doubtful; see the notes after them.", "first": {"name": "In2Se3-tet", "formula": "In2Se3", "structure_type": "the polar α form, whose octahedral In is nearer the other sheet for oct, and whose tetrahedral In for tet", "edges_against_the_facing_vacuum_eV": {"r2SCAN": {"valence": -5.31, "conduction": -4.104}, "HSE06": {"valence": -5.556, "conduction": -3.999}, "HSE06_with_spin_orbit_shift": {"valence": -5.501, "conduction": -3.997}}, "edges_in_this_cell's_zone": ["Γ", "Γ"], "gap_eV": 1.504, "least_direct_gap_eV": 1.504, "vacuum_rise_from_far_to_facing_side_eV": -1.433, "before_relaxing": {"symbols": ["Se", "In", "Se", "In", "Se"], "cell": [[4.0348, 0.0, 0.0], [-2.0174, 3.494239, 0.0], [0.0, 0.0, 20.217328]], "positions": [[0.0, 0.0, 7.0], [0.0, 2.329493, 8.199109], [0.0, 2.329493, 10.819109], [2.0174, 1.164746, 12.018218], [0.0, 0.0, 13.217328]]}, "relaxed": {"symbols": ["Se", "In", "Se", "In", "Se"], "cell": [[4.032916, 0.0, 0.0], [-2.016458, 3.492607, 0.0], [0.0, 0.0, 20.744168]], "positions": [[0.0, 0.0, 7.0], [-0.0, 2.328405, 8.237844], [-0.0, 2.328405, 10.748834], [2.016458, 1.164202, 12.42927], [0.0, 0.0, 13.744168]]}}, "second": {"name": "WSi2N4", "formula": "WSi2N4", "structure_type": "seven planes, like MoSi₂N₄", "edges_against_the_facing_vacuum_eV": {"r2SCAN": {"valence": -5.199, "conduction": -2.913}, "HSE06": {"valence": -5.583, "conduction": -2.824}, "HSE06_with_spin_orbit_shift": {"valence": -5.598, "conduction": -2.868}}, "edges_in_this_cell's_zone": ["Γ", "K"], "gap_eV": 2.73, "least_direct_gap_eV": 2.76, "vacuum_rise_from_far_to_facing_side_eV": 0.0, "before_relaxing": {"symbols": ["N", "Si", "N", "W", "N", "Si", "N"], "cell": [[2.9484, 0.0, 0.0], [-1.4742, 2.553389, 0.0], [0.0, 0.0, 21.318539]], "positions": [[1.4742, 0.85113, 7.0], [0.0, 1.70226, 7.643982], [0.0, 1.70226, 9.463982], [0.0, 0.0, 10.659269], [0.0, 1.70226, 11.854557], [0.0, 1.70226, 13.674557], [1.4742, 0.85113, 14.318539]]}, "relaxed": {"symbols": ["N", "Si", "N", "W", "N", "Si", "N"], "cell": [[2.895136, 0.0, 0.0], [-1.447568, 2.507261, 0.0], [0.0, 0.0, 20.969224]], "positions": [[1.447568, 0.835754, 7.0], [0.0, 1.671507, 7.492922], [0.0, 1.671507, 9.227917], [0.0, -0.0, 10.484612], [0.0, 1.671507, 11.741307], [0.0, 1.671507, 13.476302], [1.447568, 0.835754, 13.969224]]}}, "alignment": "type I, with both carriers lowest in In₂Se₃-tet", "barriers_from_first_into_second_eV": {"electron": 1.015, "hole": 0.211}, "stack": {"principal_strains": [[-0.0248, -0.0248], [0.0268, 0.0268]], "spacing_A": 3.354, "rigid_binding_meV_per_A2": 16.06, "rise_of_second_sheet_by_the_dipole_eV": -0.114, "before_relaxing": {"symbols": ["Se", "In", "Se", "In", "Se", "Se", "In", "Se", "In", "Se", "Se", "In", "Se", "In", "Se", "Se", "In", "Se", "In", "Se", "N", "Si", "N", "W", "N", "Si", "N", "N", "Si", "N", "W", "N", "Si", "N", "N", "Si", "N", "W", "N", "Si", "N", "N", "Si", "N", "W", "N", "Si", "N", "N", "Si", "N", "W", "N", "Si", "N", "N", "Si", "N", "W", "N", "Si", "N", "N", "Si", "N", "W", "N", "Si", "N"], "cell": [[7.865441, 0.0, 0.0], [-3.932721, 6.811671, 0.0], [0.0, 0.0, 30.845392]], "positions": [[0.0, 0.0, 13.744168], [-0.0, 2.270557, 12.506324], [-0.0, 2.270557, 9.995334], [1.96636, 1.135278, 8.314898], [0.0, 0.0, 7.0], [-1.96636, 3.405835, 13.744168], [-1.966361, 5.676393, 12.506324], [-1.966361, 5.676393, 9.995334], [-0.0, 4.541114, 8.314898], [-1.96636, 3.405835, 7.0], [3.932721, 0.0, 13.744168], [3.932721, 2.270557, 12.506324], [3.932721, 2.270557, 9.995334], [5.899081, 1.135278, 8.314898], [3.932721, 0.0, 7.0], [1.96636, 3.405835, 13.744168], [1.96636, 5.676393, 12.506324], [1.96636, 5.676393, 9.995334], [3.93272, 4.541114, 8.314898], [1.96636, 3.405835, 7.0], [3.119086, 3.738018, 23.845392], [4.242721, 2.440557, 23.35247], [4.242721, 2.440557, 21.617475], [4.804538, 4.062383, 20.36078], [4.242721, 2.440557, 19.104085], [4.242721, 2.440557, 17.36909], [3.119086, 3.738018, 16.876168], [3.680903, 0.81873, 23.845392], [0.871817, 6.332941, 23.35247], [0.871817, 6.332941, 21.617475], [5.366355, 1.143096, 20.36078], [0.871817, 6.332941, 19.104085], [0.871817, 6.332941, 17.36909], [3.680903, 0.81873, 16.876168], [0.31, 4.711114, 23.845392], [1.433634, 3.413653, 23.35247], [1.433634, 3.413653, 21.617475], [1.995452, 5.035479, 20.36078], [1.433634, 3.413653, 19.104085], [1.433634, 3.413653, 17.36909], [0.31, 4.711114, 16.876168], [0.871817, 1.791826, 23.845392], [1.995452, 0.494366, 23.35247], [1.995452, 0.494366, 21.617475], [2.557269, 2.116192, 20.36078], [1.995452, 0.494366, 19.104085], [1.995452, 0.494366, 17.36909], [0.871817, 1.791826, 16.876168], [-2.499086, 5.684209, 23.845392], [-1.375452, 4.386749, 23.35247], [-1.375452, 4.386749, 21.617475], [-0.813635, 6.008575, 20.36078], [-1.375452, 4.386749, 19.104085], [-1.375452, 4.386749, 17.36909], [-2.499086, 5.684209, 16.876168], [5.928172, 2.764922, 23.845392], [7.051807, 1.467461, 23.35247], [7.051807, 1.467461, 21.617475], [-0.251817, 3.089288, 20.36078], [7.051807, 1.467461, 19.104085], [7.051807, 1.467461, 17.36909], [5.928172, 2.764922, 16.876168], [2.557269, 6.657305, 23.845392], [3.680903, 5.359845, 23.35247], [3.680903, 5.359845, 21.617475], [0.31, 0.17, 20.36078], [3.680903, 5.359845, 19.104085], [3.680903, 5.359845, 17.36909], [2.557269, 6.657305, 16.876168]]}, "relaxed": {"symbols": ["Se", "In", "Se", "In", "Se", "Se", "In", "Se", "In", "Se", "Se", "In", "Se", "In", "Se", "Se", "In", "Se", "In", "Se", "N", "Si", "N", "W", "N", "Si", "N", "N", "Si", "N", "W", "N", "Si", "N", "N", "Si", "N", "W", "N", "Si", "N", "N", "Si", "N", "W", "N", "Si", "N", "N", "Si", "N", "W", "N", "Si", "N", "N", "Si", "N", "W", "N", "Si", "N", "N", "Si", "N", "W", "N", "Si", "N"], "cell": [[7.865441, 0.0, 0.0], [-3.932721, 6.811671, 0.0], [0.0, 0.0, 31.073934]], "positions": [[0.002391, -0.000385, 13.852974], [0.000284, 2.269955, 12.560854], [-0.000845, 2.26991, 10.059231], [1.966278, 1.134673, 8.359365], [-6e-05, -0.000215, 7.0], [-1.967069, 3.411713, 13.847152], [-1.966931, 5.677495, 12.5566], [-1.966129, 5.677492, 10.056556], [-0.000138, 4.540762, 8.358665], [-1.966934, 3.405459, 7.000762], [3.93509, -0.004889, 13.85008], [3.931479, 2.269571, 12.563645], [3.932309, 2.270192, 10.061741], [5.8995, 1.135009, 8.359111], [3.933168, 6.1e-05, 7.000888], [1.96193, 3.403687, 13.85354], [1.967267, 5.675466, 12.56126], [1.967316, 5.675417, 10.059482], [3.932644, 4.541297, 8.359327], [1.96653, 3.405186, 7.001218], [3.119768, 3.7382, 24.073854], [4.243568, 2.440503, 23.613624], [4.241987, 2.440947, 21.874428], [4.803883, 4.063205, 20.640512], [4.241403, 2.441518, 19.410705], [4.243777, 2.441494, 17.674941], [3.123577, 3.738838, 17.205931], [3.681793, 0.818771, 24.073934], [0.872779, 6.332864, 23.613229], [0.87131, 6.332795, 21.873537], [5.365465, 1.14295, 20.64065], [0.870143, 6.332396, 19.405757], [0.870348, 6.33337, 17.667194], [3.679837, 0.823175, 17.212099], [0.310822, 4.711202, 24.073788], [1.43456, 3.413742, 23.613006], [1.433017, 3.414289, 21.873065], [1.994527, 5.03562, 20.638622], [1.432556, 3.413885, 19.403255], [1.434704, 3.413878, 17.663392], [0.309555, 4.711273, 17.197345], [0.872721, 1.792131, 24.073792], [1.996467, 0.494375, 23.613377], [1.994996, 0.494754, 21.873892], [2.55569, 2.116719, 20.640078], [1.992689, 0.49424, 19.406035], [1.995104, 0.494856, 17.667506], [0.870981, 1.791311, 17.199158], [-2.498277, 5.684284, 24.073647], [-1.374433, 4.386713, 23.613144], [-1.375444, 4.387023, 21.87357], [-0.814722, 6.008983, 20.639713], [-1.375821, 4.388064, 19.405732], [-1.374606, 4.385881, 17.667205], [-2.497035, 5.683878, 17.198367], [5.929006, 2.765164, 24.073796], [-0.812688, 1.467463, 23.613392], [-0.813999, 1.46788, 21.87397], [-0.252389, 3.089565, 20.639027], [-0.813125, 1.465559, 19.407579], [-0.813246, 1.465433, 17.669866], [5.928441, 2.761169, 17.215703], [2.558059, 6.657498, 24.073785], [3.681746, 5.359793, 23.613261], [3.680096, 5.360011, 21.8738], [0.30907, 0.170006, 20.640743], [3.681246, 5.361188, 19.40542], [3.682394, 5.360355, 17.666722], [2.554911, 6.656407, 17.202993]]}}, "notes_on_the_results": {"warnings": ["One barrier is too near zero for this method to settle the type of alignment."]}, "run_times": ["r²SCAN+rVV10 relaxation of a free sheet in VASP, on 8×8 k-points (5 atoms): 721 s on 16 vCPUs (AMD EPYC).", "r²SCAN and HSE06 bands of a free sheet in VASP, on 12×12 k-points (5 atoms): 525 s on 16 vCPUs (Intel Xeon).", "r²SCAN bands of a free sheet with spin–orbit coupling in VASP, on 24×24 k-points (5 atoms): 746 s on 16 vCPUs (AMD EPYC).", "r²SCAN+rVV10 relaxation of a free sheet in VASP, on 11×11 k-points (7 atoms): 219 s on 16 vCPUs (AMD EPYC).", "r²SCAN and HSE06 bands of a free sheet in VASP, on 18×18 k-points (7 atoms): 476 s on 16 vCPUs (Intel Xeon).", "r²SCAN bands of a free sheet with spin–orbit coupling in VASP, on 36×36 k-points (7 atoms): 925 s on 16 vCPUs (AMD EPYC).", "r²SCAN+rVV10 search for the stack's spacing in VASP, on 3×3 k-points (69 atoms): 2,778 s on 16 vCPUs (AMD EPYC).", "r²SCAN+rVV10 relaxation of the stack in VASP, on 3×3 k-points (69 atoms): 4,870 s on 16 vCPUs (AMD EPYC).", "r²SCAN+rVV10 energy and dipole of the stack in VASP, on 3×3 k-points (69 atoms): 733 s on 16 vCPUs (AMD EPYC).", "r²SCAN+rVV10 energy and dipole of the stack's lower sheet in VASP, on 3×3 k-points (20 atoms): 426 s on 16 vCPUs (Intel Xeon).", "r²SCAN+rVV10 energy and dipole of the stack's upper sheet in VASP, on 3×3 k-points (49 atoms): 603 s on 16 vCPUs (AMD EPYC)."]}